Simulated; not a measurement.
{"formula": "Rh2AuGa", "space_group": "P4/mmm", "property": "relaxed structure and formation energy", "method": {"name": "r²SCAN", "program": "dft", "known_error": "On alloys and other crystals with few anions or none in our tests, it missed measured formation enthalpies by 0.05 eV per atom and volumes by 1.5% on average. Its competing phases and elements may have used any of our builds. Put on one zero, their energies agreed within 0.13 meV per atom in nine of ten, but about one magnetic run in fifty ended in another state."}, "notes": ["A learned potential took the relaxation's first steps, and DFT finished it. No distortion of lower symmetry was looked for, except any that an order of spins or orbitals brings, so the crystal may be unstable against one.", "The values with spin–orbit coupling rest on a further run, with no atom moved. All the others leave it out.", "The hull is built from a list of measured and predicted phases of these elements, in the same method. Most of those were relaxed by a learned potential and then loosely by DFT, which in a few left the potential's cell as it was.", "In our tests the cohesive energies of 22 transition metals missed by 0.4 eV per atom on average, and a compound carries its elements' errors in proportion.", "The states at the Fermi level are averaged over about 0.1 eV.", "The formation energy is relative to fcc Rh, fcc Au and α-Ga.", "This is the lowest state found from eight collinear starts."], "structure": {"cell": {"a": 2.945, "c": 6.762}, "sites": [["Rh", "2g", 0, 0, 0.2843], ["Au", "1c", 0.5, 0.5, 0], ["Ga", "1d", 0.5, 0.5, 0.5]], "relaxed_in": "r²SCAN", "before_relaxation": {"source": "a calculated one from the Alexandria database", "space_group": "P4/mmm", "cell": {"a": 2.989, "c": 6.773}, "sites": [["Rh", "2g", 0, 0, 0.2827], ["Au", "1c", 0.5, 0.5, 0], ["Ga", "1d", 0.5, 0.5, 0.5]]}}, "values": {"formation_energy_eV_per_atom": -0.304, "energy_above_hull_meV_per_atom": 65, "cohesive_energy_eV_per_atom": 4.59, "band_gap_eV": 0.0, "states_at_fermi_level_per_eV_per_atom": 0.69, "unenhanced_sommerfeld_coefficient_mJ_per_K2_per_mol_of_atoms": 1.63, "density_g_per_cm3": 13.38, "volume_Å3_per_atom": 14.66, "magnetic_order": "none", "formation_energy_with_spin_orbit_eV_per_atom": -0.309, "band_gap_with_spin_orbit_eV": 0.0, "states_at_fermi_level_with_spin_orbit_per_eV_per_atom": 0.73, "dimensions_of_bonding": 3, "is_polar": false, "nearest_neighbours_Å": {"Rh–Ga": 2.54, "Rh–Au": 2.83}, "neighbours": {"Rh": "4 Ga at 2.54 Å, 4 Au at 2.83 Å and 5 Rh (1 at 2.92 and 4 at 2.95 Å)", "Au": "8 Rh at 2.83 Å and 4 Au at 2.95 Å", "Ga": "8 Rh at 2.54 Å and 4 Ga at 2.95 Å"}, "shortest_distances_of_other_pairs_Å": {"Au–Ga": 3.38}, "lowest_mixture_of_other_formulas": [{"formula": "Rh5AuGa4", "space_group": "P4/mmm", "share_of_atoms": 0.625, "formation_energy_eV_per_atom": -0.591, "structure_is_from": "OQMD"}, {"formula": "Au", "share_of_atoms": 0.188}, {"formula": "Rh", "share_of_atoms": 0.188}], "energy_above_that_mixture_meV_per_atom": 65}, "notes_on_the_results": {"notes": ["Another structure of this formula, one built by analogy with a form of Rh₂CuGa, in space group Fm-3m, lies 103 meV per atom above the crystal."]}, "run_times": {"relaxation_and_ground_state": ["The learned potential PET-MAD, first guess at the structure, which DFT may not use (4 atoms): 10 s on 4 vCPUs (Intel Xeon).", "r²SCAN single point, 10 runs: from 8 s (4 atoms, 576 k-points, light settings) to 19 s (8 atoms, 288 k-points, spin-polarised, light settings) on 4 vCPUs (Intel Xeon), summing to 2.1 min.", "r²SCAN relaxation, 2 runs (4 atoms, 648 k-points, spin-polarised, 4 steps): 20 to 21 s each on 4 vCPUs (Intel Xeon).", "r²SCAN relaxation, 3 runs (4 atoms, 3,388 k-points): from 9 s (4 steps) to 21 s (spin-polarised, 5 steps) on 16 vCPUs, summing to 41 s.", "r²SCAN single point with band energies (4 atoms, 726 k-points, bands at 325 k-points): 12 s on 4 vCPUs (Intel Xeon).", "r²SCAN single point with density of states (4 atoms, 2,744 k-points): 22 s on 4 vCPUs (Intel Xeon).", "r²SCAN+SOC single point with density of states (4 atoms, 2,744 k-points): 10 s on 16 vCPUs (AMD EPYC).", "Together these used 28 vCPU-minutes."]}}